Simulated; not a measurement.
{"formula": "La2Al3Ge", "space_group": "P-6m2", "property": "relaxed structure and formation energy", "method": {"name": "r²SCAN", "program": "dft", "known_error": "On alloys and other crystals with few anions or none in our tests, it missed measured formation enthalpies by 0.05 eV per atom and volumes by 1.5% on average. Its competing phases and elements may have used any of our builds. Put on one zero, their energies agreed within 0.13 meV per atom in nine of ten, but about one magnetic run in fifty ended in another state."}, "notes": ["A learned potential took the relaxation's first steps, and DFT finished it. No distortion of lower symmetry was looked for, except any that an order of spins or orbitals brings, so the crystal may be unstable against one.", "The hull is built from a list of measured and predicted phases of these elements, in the same method. Most of those were relaxed by a learned potential and then loosely by DFT, which in a few left the potential's cell as it was.", "The states at the Fermi level are averaged over about 0.1 eV.", "A label such as Al1 counts that element's sites, in the structure's order.", "The formation energy is relative to double hcp La, fcc Al and diamond Ge.", "The relaxed crystal is itself among the listed phases, one from the Materials Project."], "structure": {"cell": {"a": 4.37, "c": 8.949}, "sites": [["La", "2g", 0, 0, 0.2505], ["Al", "1c", "1/3", "2/3", 0], ["Al", "1d", "1/3", "2/3", 0.5], ["Al", "1e", "2/3", "1/3", 0], ["Ge", "1f", "2/3", "1/3", 0.5]], "relaxed_in": "r²SCAN", "before_relaxation": {"source": "a calculated one from the Materials Project", "space_group": "P-6m2", "cell": {"a": 4.398, "c": 8.876}, "sites": [["La", "2g", 0, 0, 0.2506], ["Al", "1c", "1/3", "2/3", 0], ["Al", "1d", "1/3", "2/3", 0.5], ["Al", "1e", "2/3", "1/3", 0], ["Ge", "1f", "2/3", "1/3", 0.5]]}}, "values": {"formation_energy_eV_per_atom": -0.651, "energy_above_hull_meV_per_atom": 21, "cohesive_energy_eV_per_atom": 4.4, "band_gap_eV": 0.0, "states_at_fermi_level_per_eV_per_atom": 0.42, "unenhanced_sommerfeld_coefficient_mJ_per_K2_per_mol_of_atoms": 0.98, "density_g_per_cm3": 4.84, "volume_Å3_per_atom": 24.67, "magnetic_order": "none", "dimensions_of_bonding": 3, "is_polar": false, "nearest_neighbours_Å": {"Al–Al": 2.52, "Al–Ge": 2.52, "La–Al": 3.37}, "neighbours": {"La": "9 Al at 3.37 Å and 3 Ge at 3.37 Å", "Al1": "3 Al at 2.52 Å and 6 La at 3.37 Å", "Al2": "3 Ge at 2.52 Å and 6 La at 3.37 Å", "Al3": "3 Al at 2.52 Å and 6 La at 3.37 Å", "Ge": "3 Al at 2.52 Å and 6 La at 3.37 Å"}, "lowest_mixture_of_other_formulas": [{"formula": "LaAl2", "space_group": "Fd-3m", "share_of_atoms": 0.5, "formation_energy_eV_per_atom": -0.541, "structure_is_from": "the Materials Project"}, {"formula": "LaAlGe", "space_group": "I4_1md", "share_of_atoms": 0.5, "formation_energy_eV_per_atom": -0.803, "structure_is_from": "the Materials Project"}], "energy_above_that_mixture_meV_per_atom": 21}, "notes_on_the_results": {"notes": ["Another structure of this formula, one built by analogy with a form of Pr₂Al₃Ge, in space group Pmm2, lies 19 meV per atom below the crystal. That structure has a formation energy of −0.670 eV per atom and 24.7 Å³ per atom, and is listed with 6 atoms in its primitive cell. On its own mesh of k-points, that structure's gap is zero in r²SCAN.", "No lower state came from starting with parallel or opposed spins."]}, "run_times": {"relaxation_and_ground_state": ["r²SCAN single point, 11 runs: from 7 s (6 atoms, 256 k-points, light settings) to 29 s (12 atoms, 128 k-points, spin-polarised, light settings) on 4 vCPUs (AMD EPYC), summing to 3.0 min.", "r²SCAN relaxation (6 atoms, 405 k-points, 6 steps): 17 s on 4 vCPUs (AMD EPYC).", "r²SCAN single point with band energies (6 atoms, 405 k-points, bands at 147 k-points): 15 s on 4 vCPUs (AMD EPYC).", "Together these used 14 vCPU-minutes."]}}